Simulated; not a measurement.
{"formula": "Cs3AuHF", "space_group": "P2_1/m", "property": "spin–orbit splittings at the band edges", "method": {"name": "r²SCAN with spin–orbit coupling", "program": "dft", "known_error": "In our tests on 11 semiconductors with no atom heavier than tellurium, r²SCAN's split-off energies were typically 5% under the measured ones (in Carrier and Wei, arXiv:cond-mat/0403409), while its gaps are usually too narrow, and its spin splittings have had only one test against measurement (Sakano et al., arXiv:1205.3005)."}, "notes": ["The bands, and so the gap, were made self-consistent with spin–orbit coupling, with no atom moved.", "The crystal has an inversion, which with time reversal keeps every level twofold, so no band's spins are split.", "Coordinates of k are in the reciprocal axes of the conventional cell.", "The remaining notes are on the crystal's structure and ground state.", "In our tests on compounds of Rh, Ir, Pd, Pt or Au with oxygen or a halogen, the gap in r²SCAN+rVV10 was typically 30 to 50% narrower than HSE06's, which may itself be too wide."], "caution": "The crystal's structure or ground state is in some doubt; see the notes after the results.", "values": {"r²SCAN_gap_without_the_coupling_eV": 2.63, "r²SCAN_gap_with_the_coupling_eV": 2.56, "valence_top_at": "near k = (0, 0.46, 0)", "conduction_bottom_at": "near k = (0, 0.49, 0.5)", "valence_spin_splitting_meV": 0, "valence_spin_splitting_coefficient_α_eV_Å": 0, "conduction_spin_splitting_meV": 0, "conduction_spin_splitting_coefficient_α_eV_Å": 0}, "structure": {"cell": {"a": 8.05, "b": 4.599, "c": 11.457, "beta": 103.01}, "sites": [["Cs", "2e", 0.0634, 0.25, 0.1627], ["Cs", "2e", 0.5312, 0.25, 0.1547], ["Cs", "2e", 0.7122, 0.25, 0.526], ["Au", "2e", 0.1568, 0.25, 0.6852], ["H", "2e", 0.7394, 0.25, 0.9428], ["F", "2e", 0.3756, 0.25, 0.3527]], "relaxed_in": "r²SCAN+rVV10", "starting_structure": "a calculated one from the Alexandria database"}, "ground_state": {"method": "r²SCAN+rVV10", "program": "dft", "energy_above_hull_meV_per_atom": 57, "magnetic_order": "none"}, "notes_on_the_results": {"notes": ["Without the coupling, neither edge is a threefold level that lies clear of the other bands, so no split-off energy is given.", "The remaining notes are on the crystal's structure and ground state.", "The crystal's relaxation moved far from the starting structure."]}, "run_times": {"this_property": ["r²SCAN single point, 2 runs (12 atoms): 16 s (24 k-points) and 35 s (96 k-points) on 4 vCPUs (Intel Xeon).", "r²SCAN single point with band energies (12 atoms, 24 k-points, bands at 58 k-points): 22 s on 16 vCPUs (Intel Xeon).", "r²SCAN single point with band energies, 2 runs (12 atoms, 24 k-points): 25 s (bands at 11 k-points) and 25 s (bands at 9 k-points) on 4 vCPUs (Intel Xeon).", "r²SCAN+SOC single point with band energies (12 atoms, 24 k-points, with a search for the band edges over many further k-points): 23 s on 16 vCPUs (Intel Xeon).", "Together these used 19 vCPU-minutes."]}}